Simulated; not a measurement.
{"formula": "BaBiAlO4", "space_group": "P2_1/m", "property": "relaxed structure and formation energy", "method": {"name": "r²SCAN", "program": "dft", "known_error": "On oxides and halides in our tests, it missed measured formation enthalpies by 0.07 eV per atom and volumes by 1% on average. Its competing phases and elements may have used any of our builds. Put on one zero, their energies agreed within 0.13 meV per atom in nine of ten, but about one magnetic run in fifty ended in another state."}, "notes": ["A learned potential took the relaxation's first steps, and DFT finished it. No distortion of lower symmetry was looked for, except any that an order of spins or orbitals brings, so the crystal may be unstable against one.", "The values with spin–orbit coupling rest on a further run, with no atom moved. All the others leave it out. In our tests on four compounds of Pb, formation energies lay 0.12 eV per atom below measured enthalpies on average without the coupling, and 0.03 below with it.", "The hull is built from a list of measured and predicted phases of these elements, in the same method. Most of those were relaxed by a learned potential and then loosely by DFT, which in a few left the potential's cell as it was.", "Without spin–orbit coupling, which lowers free atoms of Tl, Pb, Bi and Po, the cohesive energy is too high.", "A label such as O1 counts that element's sites, in the structure's order.", "The formation energy is relative to bcc Ba, rhombohedral Bi, fcc Al and O₂ molecules.", "Our list of phases has no other structure of this formula, so none was compared.", "With spin–orbit coupling a gap in r²SCAN is usually too narrow, so it needn't be nearer the real one than the gap without."], "structure": {"cell": {"a": 6.284, "b": 5.793, "c": 7.434, "beta": 114.85}, "sites": [["Ba", "2e", 0.2033, 0.25, 0.4664], ["Bi", "2e", 0.3012, 0.25, 0.0318], ["Al", "2e", 0.7785, 0.25, 0.799], ["O", "2e", 0.952, 0.25, 0.6673], ["O", "2e", 0.9771, 0.25, 0.0538], ["O", "4f", 0.4129, 0.5097, 0.2548]], "relaxed_in": "r²SCAN", "before_relaxation": {"source": "a calculated one from the Alexandria database", "space_group": "P2_1/m", "cell": {"a": 6.3, "b": 5.909, "c": 7.431, "beta": 113.89}, "sites": [["Ba", "2e", 0.2082, 0.25, 0.4649], ["Bi", "2e", 0.296, 0.25, 0.0221], ["Al", "2e", 0.7777, 0.25, 0.8063], ["O", "2e", 0.9586, 0.25, 0.6759], ["O", "2e", 0.9747, 0.25, 0.0605], ["O", "4f", 0.4146, 0.5125, 0.2488]]}}, "values": {"formation_energy_eV_per_atom": -2.492, "energy_above_hull_meV_per_atom": 86, "cohesive_energy_eV_per_atom": 5.25, "band_gap_eV": 3.37, "gap_is_direct": false, "least_direct_gap_eV": 3.39, "density_g_per_cm3": 5.91, "volume_Å3_per_atom": 17.54, "magnetic_order": "none", "formation_energy_with_spin_orbit_eV_per_atom": -2.437, "band_gap_with_spin_orbit_eV": 3.22, "least_direct_gap_with_spin_orbit_eV": 3.24, "dimensions_of_bonding": 3, "is_polar": false, "nearest_neighbours_Å": {"Al–O": 1.74, "Bi–O": 2.11, "Ba–O": 2.59}, "neighbours": {"Ba": "8 O at 2.59 to 3.08 Å", "Bi": "4 O (1 at 2.11, 2 at 2.13 and 1 at 2.68 Å) [BiO₃ trigonal pyramid]", "Al": "4 O (1 at 1.74, 2 at 1.77 and 1 at 1.78 Å) [AlO₄ tetrahedron, angles 104 to 113°]", "O1": "1 Al at 1.74 Å, 3 Ba (1 at 2.59 and 2 at 3.08 Å) and 1 Bi at 2.68 Å", "O2": "1 Al at 1.78 Å, 1 Bi at 2.11 Å (Al–O–Bi 101°) and 1 Ba at 2.79 Å", "O3": "1 Al at 1.77 Å, 1 Bi at 2.13 Å (Al–O–Bi 114°) and 2 Ba at 2.80 and 2.87 Å"}, "shortest_distances_of_other_pairs_Å": {"Bi–Al": 3.0, "Ba–Al": 3.42, "Ba–Bi": 3.53, "Bi–Bi": 3.98}, "lowest_mixture_of_other_formulas": [{"formula": "BaAl2O4", "space_group": "P6_3", "share_of_atoms": 0.5, "formation_energy_eV_per_atom": -3.326, "structure_is_from": "the Materials Project"}, {"formula": "BaBi2O4", "space_group": "C2/m", "share_of_atoms": 0.5, "formation_energy_eV_per_atom": -1.831, "structure_is_by_analogy": true}], "energy_above_that_mixture_meV_per_atom": 86}, "notes_on_the_results": {"notes": ["Through its 8 O, Ba shares a face with 1 Bi, edges with 4 Ba and 3 Al, and corners with 2 Ba, 5 Bi and 2 Al. Through its 4 O, Bi shares a face with 1 Ba, an edge with 1 Al, and corners with 5 Ba and 2 Al. Through its 4 O, Al shares edges with 3 Ba and 1 Bi, and corners with 2 Ba and 2 Bi.", "No moments survive from a start with parallel spins.", "The band gap is indirect, from a point near k = (0.51, 0.28, −0.04) to a point near k = (0.5, 0.36, −0.48). The least direct gap lies at a point near k = (0.5, 0.34, −0.47). Here k is in the reciprocal axes of the conventional cell.", "Without spin–orbit coupling, a wide gap in r²SCAN of an oxide of Bi is typically within about 10% of the measured edge of absorption."]}, "run_times": {"relaxation_and_ground_state": ["The learned potential PET-MAD, first guess at the structure, which DFT may not use (14 atoms): 15 s on 4 vCPUs (AMD EPYC).", "r²SCAN single point, 2 runs (14 atoms): 16 s (36 k-points, spin-polarised) and 22 s (160 k-points) on 4 vCPUs (AMD EPYC).", "r²SCAN relaxation (14 atoms, 36 k-points, 7 steps): 20 s on 4 vCPUs (AMD EPYC).", "r²SCAN single point with band energies, 2 runs (14 atoms, 36 k-points): 8 s (bands at 60 k-points) and 9 s (bands at 108 k-points) on 16 vCPUs (AMD EPYC).", "r²SCAN single point with band energies (14 atoms, 36 k-points, bands at 75 k-points): 8 s on 16 vCPUs (AMD EPYC).", "r²SCAN single point (14 atoms, 30 k-points): 10 s on 4 vCPUs (AMD EPYC).", "r²SCAN+SOC single point with band energies, 2 runs (14 atoms, 30 k-points): 13 s (bands at 17 k-points) and 14 s (with a search for the band edges over many further k-points) on 16 vCPUs (AMD EPYC).", "Together these used 19 vCPU-minutes."]}}